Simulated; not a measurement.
{"material": "amorphous SiO₂/largely crystalline HfO₂ with an oxide layer of 50% Lu and 50% Pa", "family": "dipole layers between amorphous silica and largely crystalline hafnia", "design": {"dopant": "Lu", "codopant": "Pa", "share": 50}, "added_cations_1e14_per_cm2": {"Lu": 3.63, "Pa": 3.63}, "method": "Learned potentials made this structure. NEP89 quenched the two films, and PET-MAD relaxed them, and then, with every mass set to 25 u, melted the middle of the stack at 5000 K, held it at 3200 K for 4.5 ps, cooled it to 1400 K in 9 ps and then to 100 K, and relaxed it. r²SCAN at 500 eV (PAW, Γ point, dipole correction) then relaxed it for up to 12 steps, towards 0.12 eV/Å. Atoms tagged 0 stayed where the potentials put them, and those tagged 2 moved as one body. The undoped stacks' and crystalline oxides' values were calculated beforehand in the DFT code, with the same PAW files. A threshold shift is the vacuum step of a blank, which is the same stack with a layer of HfO₂, less this stack's.", "check_against_measurements": "This method missed its check: for six elements, differences between mean shifts were 0.32 V off, where 0.25 was allowed and predicting no change gives 0.44. That supports a large change's direction, and not its size. The other quantities are unchecked. No measured shift was compared for Lu. No measured shift was compared for Pa.", "limits": "There is no silicon channel, gate metal or fixed charge, and the layer was put at the interface by hand. The potentials have no explicit long-range electrostatics. PET-MAD's energies favour large dipoles more than r²SCAN's do, so it probably exaggerates differences between layers. The slab's free faces can set its gap. The melt's height is fixed by an assumed volume for each oxide, which the added thickness mostly repeats.", "note": "This is one small glass. Its step scatters from glass to glass by 0.6 to 1.2 V, depending on the layer, so only the mean of many is a prediction. A state's shares are as the DFT code divides it among the atoms, and another division would give other shares.", "zero_of_the_shifts": "The blank only adds HfO₂ to HfO₂, which should shift nothing, yet its vacuum step lies 0.26 ± 0.05 V from that of the stack with no layer, for an unknown cause. So the zero of these shifts is unsure by about that much, and those from the blank were mostly more negative than the measured ones.", "threshold_shift_of_all_cells_V": {"mean": 0.011, "standard_error": 0.061, "cells": 128, "mean_from_the_stack_with_no_layer": 0.276}, "r2SCAN": {"vacuum_step_hafnia_less_silica_eV": -2.06, "slab_gap_eV": 3.13, "highest_filled_state_shares": {"O": 0.92, "Si": 0.02, "Hf": 0.0, "Lu": 0.05, "Pa": 0.0}, "lowest_empty_state_shares": {"O": 0.11, "Si": 0.0, "Hf": 0.01, "Lu": 0.0, "Pa": 0.89}, "threshold_shift_V": 0.708, "largest_force_left_eV_per_angstrom": 0.065, "dopants": {"Lu": {"effective_coordination_number": 5.05, "oxygen_bond_angstrom": 2.18, "share_of_its_oxygens_on_Si": 0.37, "share_of_its_oxygens_on_Hf": 0.68}, "Pa": {"effective_coordination_number": 5.65, "oxygen_bond_angstrom": 2.197, "share_of_its_oxygens_on_Si": 0.29, "share_of_its_oxygens_on_Hf": 0.67}}, "Si_O_Si_bridges": 41, "oxygens_on_one_Si": 14, "O_O_bonds": 0}, "structure_from_the_learned_potentials": {"cell_angstrom": [10.5, 10.5, 29.0], "elements": "O O O O Si O O Si O Si O Si O O O O O Si Si O O Si Si Si O Si O O O Si O O O Si Si O O O Si O Si O O Si O Si O O Si O O O O O Si O O O O O O Si O Si Si O O O Si O O Si O O Hf O O O O O Hf O Hf Hf O O O Hf Hf O Hf Hf O O Hf Hf O O O O O O O O O Hf O O Hf Hf O O O O O O O Hf O O O Hf Hf Hf O Hf Hf O O O Hf O O O Hf O O O Hf O Hf O Hf O Lu O Lu O Lu O O O O Pa O O O Pa Lu O O O O Pa O Pa O O", "tags": "111010101100111010101010011111110101000001110000000000011001110011110001112212122212112122222111111122121221212212112121112111222212211221112122111111111111111111111111", "positions_angstrom": [[1.236, 4.225, 10.735], [8.381, 8.569, 9.476], [8.225, 3.952, 14.065], [5.884, 2.443, 5.379], [9.774, 1.692, 10.541], [0.564, 1.267, 5.294], [3.801, 1.017, 16.806], [8.22, 1.629, 8.179], [6.413, 4.916, 11.334], [2.255, 5.389, 10.215], [4.979, 0.571, 7.145], [3.121, 4.092, 7.562], [8.106, 9.121, 15.064], [9.694, 8.256, 11.752], [0.538, 9.047, 9.602], [8.508, 2.124, 5.14], [9.822, 5.574, 11.777], [9.2, 8.319, 5.756], [1.647, 8.108, 8.902], [8.0, 7.351, 5.15], [5.478, 0.708, 9.803], [5.835, 0.018, 8.398], [6.716, 6.339, 10.71], [1.862, 1.843, 8.656], [3.276, 1.653, 5.51], [4.582, 7.825, 8.886], [8.477, 2.125, 9.669], [3.225, 4.825, 9.011], [0.686, 4.327, 13.526], [10.021, 6.954, 12.611], [5.704, 9.559, 13.792], [1.412, 6.601, 9.504], [7.012, 6.582, 7.427], [0.171, 4.184, 11.975], [3.934, 6.487, 6.049], [3.172, 8.489, 9.381], [9.583, 1.3, 7.376], [5.411, 6.386, 5.355], [4.66, 1.943, 6.329], [0.157, 7.94, 5.107], [6.974, 6.236, 5.826], [9.471, 0.146, 10.942], [3.067, 1.558, 9.698], [7.639, 2.716, 14.941], [1.915, 0.639, 7.565], [9.534, 1.0, 5.772], [1.792, 3.168, 7.694], [2.84, 7.321, 5.19], [8.152, 7.243, 8.388], [7.395, 0.229, 7.991], [2.162, 9.77, 5.304], [4.149, 7.168, 7.491], [7.429, 4.682, 5.508], [3.195, 5.057, 6.274], [1.643, 8.293, 5.687], [6.048, 2.472, 14.637], [3.156, 5.676, 11.51], [9.048, 9.944, 5.505], [7.467, 2.858, 7.421], [7.957, 6.186, 9.616], [5.359, 6.864, 9.9], [4.148, 9.553, 13.179], [4.41, 3.12, 7.418], [1.981, 0.748, 5.919], [4.216, 1.096, 10.776], [0.561, 1.761, 9.59], [5.661, 8.942, 8.49], [9.914, 2.747, 11.764], [7.337, 3.072, 5.813], [9.196, 7.953, 7.359], [1.437, 8.235, 7.284], [9.607, 9.119, 10.383], [3.74, 7.989, 13.143], [3.994, 5.83, 19.611], [2.219, 0.562, 23.465], [0.466, 6.961, 23.889], [2.005, 6.62, 18.297], [2.222, 9.809, 21.881], [1.79, 1.198, 19.003], [5.72, 9.816, 21.877], [9.218, 0.564, 23.463], [5.719, 7.289, 22.078], [2.343, 9.921, 19.794], [5.719, 0.566, 23.462], [0.827, 6.249, 15.919], [7.049, 0.705, 16.859], [5.719, 2.039, 22.072], [7.489, 2.199, 18.256], [7.47, 8.403, 22.361], [7.47, 4.521, 23.834], [5.719, 5.816, 23.466], [0.471, 3.149, 22.363], [3.97, 4.52, 23.838], [0.498, 3.527, 20.23], [9.199, 4.669, 19.838], [2.315, 10.084, 16.164], [7.511, 5.881, 19.841], [0.552, 8.997, 20.096], [5.539, 3.101, 18.204], [4.217, 0.612, 19.689], [0.469, 4.519, 23.834], [9.22, 7.284, 22.068], [4.225, 4.96, 14.045], [7.472, 6.963, 23.888], [7.372, 3.346, 20.169], [7.47, 3.153, 22.36], [2.219, 7.282, 22.075], [0.099, 6.023, 19.479], [3.968, 8.401, 22.365], [0.482, 2.418, 17.883], [7.47, 9.771, 23.836], [0.468, 9.768, 23.832], [7.434, 8.53, 20.182], [2.219, 2.032, 22.073], [3.967, 8.609, 20.235], [8.642, 1.452, 14.852], [3.967, 6.962, 23.893], [5.674, 4.631, 19.671], [9.22, 2.035, 22.073], [0.492, 8.934, 16.315], [3.958, 3.388, 20.244], [3.674, 2.161, 18.563], [3.969, 3.152, 22.363], [2.031, 4.982, 19.692], [7.172, 0.647, 19.583], [0.184, 7.278, 17.57], [2.219, 5.812, 23.466], [5.719, 4.567, 21.879], [3.969, 1.712, 23.889], [3.971, 9.77, 23.838], [5.727, 9.764, 19.772], [7.468, 1.713, 23.886], [9.217, 9.812, 21.878], [2.69, 9.23, 17.964], [7.46, 7.222, 18.368], [9.22, 4.562, 21.877], [0.469, 1.71, 23.892], [8.996, 6.843, 13.9], [7.067, 7.854, 13.838], [9.196, 3.382, 18.352], [9.219, 5.815, 23.46], [5.982, 5.819, 17.849], [0.47, 8.398, 22.36], [2.222, 4.561, 21.882], [5.63, 4.782, 15.815], [2.21, 3.637, 18.191], [9.091, 9.948, 19.737], [4.49, 2.302, 11.751], [5.434, 0.616, 15.4], [3.935, 10.274, 11.738], [3.4, 10.399, 14.403], [7.54, 3.439, 16.425], [6.339, 6.585, 15.067], [9.182, 10.346, 16.221], [1.012, 7.101, 13.252], [0.84, 0.988, 16.398], [3.749, 5.622, 16.422], [9.746, 4.979, 15.185], [4.657, 4.292, 12.073], [3.189, 8.109, 15.791], [9.425, 0.959, 18.187], [5.84, 8.525, 18.084], [8.994, 8.654, 18.001], [2.752, 6.477, 14.299], [6.95, 7.398, 11.932], [3.948, 7.22, 17.755], [0.162, 3.54, 16.23], [8.946, 6.225, 17.238]]}, "structure_after_r2SCAN": {"cell_angstrom": [10.5, 10.5, 29.0], "elements": "O O O O Si O O Si O Si O Si O O O O O Si Si O O Si Si Si O Si O O O Si O O O Si Si O O O Si O Si O O Si O Si O O Si O O O O O Si O O O O O O Si O Si Si O O O Si O O Si O O Hf O O O O O Hf O Hf Hf O O O Hf Hf O Hf Hf O O Hf Hf O O O O O O O O O Hf O O Hf Hf O O O O O O O Hf O O O Hf Hf Hf O Hf Hf O O O Hf O O O Hf O O O Hf O Hf O Hf O Lu O Lu O Lu O O O O Pa O O O Pa Lu O O O O Pa O Pa O O", "tags": "111010101100111010101010011111110101000001110000000000011001110011110001112212122212112122222111111122121221212212112121112111222212211221112122111111111111111111111111", "positions_angstrom": [[1.169, 4.128, 10.559], [8.272, 8.571, 9.446], [8.316, 3.973, 13.613], [5.884, 2.443, 5.379], [9.783, 1.666, 10.529], [0.564, 1.267, 5.294], [3.707, 1.0, 16.265], [8.22, 1.629, 8.179], [6.373, 4.592, 10.929], [2.125, 5.352, 10.106], [4.979, 0.571, 7.145], [3.121, 4.092, 7.562], [8.217, 9.136, 14.486], [9.458, 8.236, 11.708], [0.463, 8.953, 9.619], [8.508, 2.124, 5.14], [9.831, 5.554, 11.601], [9.2, 8.319, 5.756], [1.577, 8.046, 8.885], [8.0, 7.351, 5.15], [5.534, 0.82, 9.762], [5.835, 0.018, 8.398], [6.712, 6.088, 10.532], [1.862, 1.843, 8.656], [3.276, 1.653, 5.51], [4.542, 7.778, 8.91], [8.505, 2.146, 9.662], [3.245, 4.806, 9.033], [0.841, 4.499, 13.334], [9.969, 6.927, 12.458], [5.677, 9.428, 13.484], [1.273, 6.504, 9.354], [7.012, 6.582, 7.427], [0.18, 4.174, 11.867], [3.934, 6.487, 6.049], [3.093, 8.323, 9.437], [9.583, 1.3, 7.376], [5.411, 6.386, 5.355], [4.66, 1.943, 6.329], [0.157, 7.94, 5.107], [6.974, 6.236, 5.826], [9.432, 0.128, 10.912], [3.109, 1.636, 9.663], [7.619, 2.747, 14.41], [1.915, 0.639, 7.565], [9.534, 1.0, 5.772], [1.792, 3.168, 7.694], [2.84, 7.321, 5.19], [8.152, 7.243, 8.388], [7.395, 0.229, 7.991], [2.162, 9.77, 5.304], [4.149, 7.168, 7.491], [7.429, 4.682, 5.508], [3.195, 5.057, 6.274], [1.643, 8.293, 5.687], [6.01, 2.586, 14.177], [2.942, 5.637, 11.466], [9.048, 9.944, 5.505], [7.467, 2.858, 7.421], [8.039, 6.118, 9.555], [5.353, 6.738, 9.822], [4.136, 9.341, 12.844], [4.41, 3.12, 7.418], [1.981, 0.748, 5.919], [4.221, 1.028, 10.703], [0.583, 1.667, 9.598], [5.565, 8.971, 8.605], [9.974, 2.703, 11.765], [7.337, 3.072, 5.813], [9.196, 7.953, 7.359], [1.437, 8.235, 7.284], [9.511, 9.108, 10.344], [3.777, 7.784, 12.812], [3.874, 5.763, 19.132], [2.079, 0.472, 22.903], [0.327, 6.87, 23.327], [1.923, 6.634, 17.927], [2.083, 9.718, 21.318], [1.697, 1.103, 18.443], [5.58, 9.726, 21.315], [9.078, 0.473, 22.901], [5.58, 7.198, 21.516], [2.246, 9.851, 19.238], [5.579, 0.475, 22.899], [0.562, 6.227, 15.72], [6.926, 0.725, 16.316], [5.579, 1.948, 21.509], [7.375, 2.155, 17.73], [7.331, 8.312, 21.799], [7.33, 4.43, 23.272], [5.579, 5.725, 22.904], [0.331, 3.058, 21.801], [3.831, 4.429, 23.275], [0.366, 3.398, 19.643], [9.055, 4.722, 19.25], [2.231, 9.981, 15.69], [7.319, 5.844, 19.429], [0.424, 8.873, 19.34], [5.421, 3.079, 17.595], [4.086, 0.568, 19.154], [0.33, 4.428, 23.272], [9.08, 7.194, 21.506], [4.367, 4.96, 13.593], [7.333, 6.872, 23.326], [7.234, 3.281, 19.612], [7.33, 3.062, 21.798], [2.08, 7.191, 21.512], [0.107, 5.961, 19.232], [3.828, 8.31, 21.802], [0.369, 2.387, 17.468], [7.33, 9.68, 23.274], [0.328, 9.677, 23.269], [7.285, 8.473, 19.647], [2.08, 1.941, 21.511], [3.845, 8.537, 19.7], [8.529, 1.424, 14.33], [3.828, 6.871, 23.331], [5.546, 4.568, 19.161], [9.081, 1.944, 21.511], [0.427, 8.896, 16.015], [3.847, 3.303, 19.701], [3.565, 2.116, 18.0], [3.829, 3.061, 21.8], [1.949, 4.91, 19.214], [7.034, 0.59, 19.037], [0.08, 7.331, 17.361], [2.079, 5.721, 22.904], [5.579, 4.476, 21.317], [3.829, 1.621, 23.327], [3.831, 9.679, 23.276], [5.574, 9.724, 19.219], [7.329, 1.622, 23.324], [9.077, 9.721, 21.316], [2.766, 9.194, 17.448], [7.271, 7.181, 17.916], [9.081, 4.471, 21.314], [0.33, 1.619, 23.33], [8.982, 6.733, 13.757], [7.043, 7.747, 13.624], [9.074, 3.34, 17.856], [9.079, 5.724, 22.898], [5.811, 5.77, 17.434], [0.331, 8.307, 21.798], [2.082, 4.47, 21.319], [5.547, 4.671, 15.412], [2.121, 3.582, 17.676], [8.92, 9.904, 19.169], [4.415, 2.089, 11.862], [5.341, 0.691, 14.87], [3.946, 10.071, 11.41], [3.329, 10.236, 13.97], [7.56, 3.486, 15.909], [6.479, 6.551, 15.022], [9.203, 10.359, 15.683], [0.978, 7.225, 12.979], [0.727, 0.895, 15.863], [3.61, 5.522, 15.921], [9.565, 4.955, 15.069], [4.557, 4.133, 11.669], [2.989, 7.933, 15.338], [9.304, 0.921, 17.668], [5.677, 8.493, 17.565], [8.767, 8.618, 17.44], [2.654, 6.259, 13.816], [6.896, 7.021, 11.846], [3.828, 7.133, 17.247], [0.104, 3.419, 15.79], [8.902, 6.049, 17.243]]}, "run_times": ["melt and quench of 2 cells with the learned potential PET-MAD, 64 runs (168 atoms): 2,762 to 5,632 s each on 4 vCPUs (AMD EPYC, Intel Xeon).", "r²SCAN relaxation, 128 runs (168 atoms): 359 to 2,607 s each on 16 vCPUs (AMD EPYC, Intel Xeon).", "HSE06 single point, 4 runs (168 atoms): 468 to 1,078 s each on 16 vCPUs (AMD EPYC, Intel Xeon)."]}